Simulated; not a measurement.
{"material": "Hf0.5Zr0.5O2 with Gd on 6.25% of the cation sites and Ta on 6.25% of the cation sites, stress-free", "wanted": "its permittivity, stiffness and piezoelectric constants", "series": ["Hf0.5Zr0.5O2 with 2 X on cation sites and 2 Ta on cation sites, in a cell of 32 formula units, stress-free: the element X changes", "Hf0.5Zr0.5O2 with n Gd on cation sites and n Ta on cation sites, in a cell of 32 formula units, stress-free: the number n changes", "Fluorite oxides with 2 Gd on cation sites and 2 Ta on cation sites, in a cell of 32 formula units, stress-free: the host changes"], "method": "Plane-wave PAW DFT in our DFT code, at 0 K, in a neutral periodic cell of 32 formula units, Hf14Zr14Gd2Ta2O64, with a smooth cutoff centred at 570 eV (510 in HSE06). Structures were searched with the learned potential PET-MAD, and relaxed on the forces of r²SCAN+rVV10. The cations are in one fixed quasi-random arrangement. The search for the tetragonal phase leans against forms in which Hf and Zr lose their eighth bond, so such a form can lie lower. The cell's edges are relaxed and its angles held, but for the monoclinic one. The 4f shell of Gd is held in the core. Values in r²SCAN, PBEsol, LDA and HSE06 are each relaxed again in that functional, on its own lattice. Gaps are between the last filled and the first empty level on four k-points that include Γ, after a search for lower electronic states. Optical permittivities and Born charges are by perturbation theory, on k-points that our DFT code refines. The ions' harmonic response, the stiffness and the Berry phases are by finite differences on the k-point (¼, ¼, ¼), and in HSE06 on those four points.", "definitions": "Permittivities are relative and at fixed strain, stiffnesses are at fixed field, and piezoelectric constants are the proper ones. All are those of one domain, with no part from moving walls, hopping defects or a change of phase. Axes 1, 2 and 3 are x, y and z, which lie along or near each cell's a, b and c. In the polar phase a is the long axis, and c points along the polarisation as counted from the fluorite structure. The tetragonal phase has a cell like the fluorite's, and its fourfold axis is that of its largest shift, which is usually a. d33f is along c, with the plane across it clamped. A mean is a third of the trace. The effective polar frequency is that at which one vibration with all the Born charges' strength would give the ions' part of the permittivity. The shifts are means along axis 3, for a field or a strain along it, and linearity is tested only there. Coordinations are Hoppe's effective ones.", "known_errors": ["Mean errors of r²SCAN+rVV10 against measurements at room temperature, with marks that were set beforehand: monoclinic and polar fluorites' static permittivity, 17% on 4 values (mark 25%); bulk yttria-stabilised zirconia's static permittivity, 21% on 4 values (mark 20%) and 44% on 1 change with doping, which misses; doped tetragonal and cubic films' static permittivity, 41% on 6 values (mark 25%), which misses; yttria-stabilised zirconia's optical permittivity, 9% on 1 value (mark 10%).", "For HfO2 and its alloys alone, the sizes were off by these amounts: static permittivity −31 to +145% (8 values).", "For ZrO2 and its alloys alone, the sizes were off by these amounts: static permittivity −11 to +27% (6 values); optical permittivity +9% (1 value).", "Laboratories differ by up to about half on these permittivities. Stiffnesses, piezoelectric constants, strained films and uncompensated vacancies weren't checked against measurements.", "Against denser k-meshes, in one or two doped cells, the semilocal permittivities, stiffnesses and e33 moved by 0.2% at most, and the shears' e by under 2%, but the one k-point splits tetragonal HfO2's two equal principal values by up to 6%.", "In 16 polar cells VASP, along our DFT code's patterns of shifts, differed on average by 2.9% in the ions' part of ε33, 3.7% in e33 and 0.6% in C33.", "In 3 doped hafnias, the standard deviation between two or three quasi-random arrangements was 0 to 2% in the monoclinic phase's mean static permittivity, 1 to 5% in the polar one's, 18 to 39% in the tetragonal one's and 7 to 43% in e33.", "In 5 doped zirconias, the standard deviation between two or three quasi-random arrangements was 0 to 1% in the monoclinic phase's mean static permittivity, 1 to 10% in the polar one's, 2 to 7% in the tetragonal one's and 3 to 32% in e33."], "doubts": ["Some of these results are doubtful; see the notes after them."], "phases": {"polar orthorhombic (Pca2₁)": {"mean_static_permittivity": {"r²SCAN+rVV10": 23.7, "r²SCAN": 24.6, "PBEsol": 25.0, "LDA": 23.5, "HSE06": 23.6}, "static_permittivity_11_22_33": {"r²SCAN+rVV10": [20.7, 25.9, 24.5], "r²SCAN": [21.2, 27.1, 25.5], "PBEsol": [21.9, 27.9, 25.3], "LDA": [20.7, 26.0, 23.6], "HSE06": [20.3, 25.9, 24.6]}, "mean_optical_permittivity": {"r²SCAN+rVV10": 4.92, "r²SCAN": 4.89, "PBEsol": 5.35, "LDA": 5.36, "HSE06": 4.57}, "e33_C_per_m2": {"r²SCAN+rVV10": -1.6, "r²SCAN": -1.46, "PBEsol": -1.49, "LDA": -1.67, "HSE06": -1.41}, "e31_C_per_m2": {"r²SCAN+rVV10": -1.73, "r²SCAN": -2.04, "PBEsol": -1.64, "LDA": -1.29, "HSE06": -2.09}, "e32_C_per_m2": {"r²SCAN+rVV10": -1.67, "r²SCAN": -1.69, "PBEsol": -1.57, "LDA": -1.52, "HSE06": -1.6}, "e15_C_per_m2": {"r²SCAN+rVV10": -0.24, "r²SCAN": -0.31, "PBEsol": -0.24, "LDA": -0.16, "HSE06": -0.33}, "e24_C_per_m2": {"r²SCAN+rVV10": 0.72, "r²SCAN": 0.71, "PBEsol": 0.76, "LDA": 0.78, "HSE06": 0.61}, "d33_pm_per_V": {"r²SCAN+rVV10": -2.7, "r²SCAN": -2.0, "PBEsol": -2.5, "LDA": -3.3, "HSE06": -1.8}, "d31_pm_per_V": {"r²SCAN+rVV10": -2.8, "r²SCAN": -4.4, "PBEsol": -2.8, "LDA": -1.2, "HSE06": -4.8}, "d32_pm_per_V": {"r²SCAN+rVV10": -2.3, "r²SCAN": -2.1, "PBEsol": -2.3, "LDA": -2.2, "HSE06": -1.8}, "d15_pm_per_V": {"r²SCAN+rVV10": -2.7, "r²SCAN": -3.7, "PBEsol": -2.8, "LDA": -1.7, "HSE06": -3.9}, "d24_pm_per_V": {"r²SCAN+rVV10": 8.1, "r²SCAN": 8.2, "PBEsol": 9.2, "LDA": 8.9, "HSE06": 6.8}, "d33f_pm_per_V": {"r²SCAN+rVV10": -4.34, "r²SCAN": -3.91, "PBEsol": -4.17, "LDA": -4.53, "HSE06": -3.63}, "C11_C22_C33_GPa": {"r²SCAN+rVV10": [376, 394, 377], "r²SCAN": [350, 392, 381], "PBEsol": [363, 379, 365], "LDA": [403, 399, 376], "HSE06": [345, 402, 392]}, "C23_C13_C12_GPa": {"r²SCAN+rVV10": [129, 113, 148], "r²SCAN": [128, 104, 135], "PBEsol": [127, 114, 146], "LDA": [136, 131, 166], "HSE06": [130, 101, 133]}, "C44_C55_C66_GPa": {"r²SCAN+rVV10": [90, 90, 129], "r²SCAN": [88, 83, 123], "PBEsol": [83, 84, 122], "LDA": [88, 93, 133], "HSE06": [91, 82, 123]}, "Hill_bulk_and_shear_moduli_GPa": {"r²SCAN+rVV10": [214, 110], "r²SCAN": [206, 107], "PBEsol": [209, 104], "LDA": [227, 111], "HSE06": [206, 108]}, "gap_eV": {"r²SCAN+rVV10": 4.19, "r²SCAN": 4.19, "PBEsol": 3.68, "LDA": 3.68, "HSE06": 5.36}, "lattice_constants_A": {"r²SCAN+rVV10": [5.261, 5.056, 5.078], "r²SCAN": [5.277, 5.068, 5.094], "PBEsol": [5.252, 5.051, 5.071], "LDA": [5.206, 5.013, 5.029], "HSE06": [5.268, 5.063, 5.088]}, "what_explains_them_in_r²SCAN+rVV10": {"volume_per_cation_site_A3": 33.77, "density_g_per_cm3": 8.415, "by_element": {"Gd": {"coordination": 6.8, "bond_A": 2.288, "bader_charge_e": 2.21, "mean_born_charge_e": 4.06, "shift_against_O_pm_per_MV_per_cm": 0.91, "shift_against_O_pm_per_percent_of_strain": -1.9}, "Hf": {"coordination": 6.7, "bond_A": 2.133, "bader_charge_e": 2.73, "mean_born_charge_e": 5.26, "shift_against_O_pm_per_MV_per_cm": 0.79, "shift_against_O_pm_per_percent_of_strain": -1.11}, "Zr": {"coordination": 6.7, "bond_A": 2.146, "bader_charge_e": 2.69, "mean_born_charge_e": 5.35, "shift_against_O_pm_per_MV_per_cm": 0.82, "shift_against_O_pm_per_percent_of_strain": -1.14}, "Ta": {"coordination": 6.6, "bond_A": 2.045, "bader_charge_e": 3.04, "mean_born_charge_e": 6.24, "shift_against_O_pm_per_MV_per_cm": 0.72, "shift_against_O_pm_per_percent_of_strain": -1.07}, "O": {"coordination": 3.4, "bond_A": 2.136, "bader_charge_e": -1.35, "mean_born_charge_e": -2.64}}, "largest_shear_stress_that_the_held_shape_leaves_GPa": 0.7, "anions'_mean_polar_shift_A": 0.286, "effective_polar_frequency_per_cm": 302, "ions'_part_of_the_permittivity_33": {"linear": 19.7, "between fields of ±1 MV/cm": 19.7}, "with_the_ions_clamped": {"e33_C_per_m2": 0.64, "C33_GPa": 435}, "ions'_part_of_e33_C_per_m2": {"linear": -2.24, "between strains of ±0.5%": -2.25}}}, "tetragonal (P4₂/nmc)": {"mean_static_permittivity": {"r²SCAN+rVV10": 52.6, "r²SCAN": 54.4, "PBEsol": 57.7, "LDA": 46.5, "HSE06": 43.9}, "static_permittivity's_principal_values": {"r²SCAN+rVV10": [20.2, 63.8, 73.8], "r²SCAN": [19.6, 63.2, 80.5], "PBEsol": [21.9, 67.6, 83.6], "LDA": [23.3, 52.4, 63.7], "HSE06": [19.5, 51.4, 60.9]}, "mean_optical_permittivity": {"r²SCAN+rVV10": 4.93, "r²SCAN": 4.87, "PBEsol": 5.38, "LDA": 5.41, "HSE06": 4.55}, "Hill_bulk_and_shear_moduli_GPa": {"r²SCAN+rVV10": [180, 58]}, "gap_eV": {"r²SCAN+rVV10": 4.35, "r²SCAN": 4.49, "PBEsol": 3.83, "LDA": 3.76, "HSE06": 5.7}, "lattice_constants_A": {"r²SCAN+rVV10": [5.203, 5.09, 5.081], "r²SCAN": [5.258, 5.099, 5.1], "PBEsol": [5.184, 5.084, 5.072], "LDA": [5.11, 5.047, 5.032], "HSE06": [5.252, 5.092, 5.095]}, "share_of_Hf_and_Zr_with_eight_bonds_of_those_that_vacancies_allow": {"r²SCAN+rVV10": 1.0, "r²SCAN": 0.68, "PBEsol": 1.0, "LDA": 1.0, "HSE06": 0.57}, "what_explains_them_in_r²SCAN+rVV10": {"volume_per_cation_site_A3": 33.64, "density_g_per_cm3": 8.448, "by_element": {"Gd": {"coordination": 7.8, "bond_A": 2.336, "bader_charge_e": 2.22, "mean_born_charge_e": 4.07, "shift_against_O_pm_per_MV_per_cm": 6.12}, "Hf": {"coordination": 6.5, "bond_A": 2.133, "bader_charge_e": 2.74, "mean_born_charge_e": 5.32, "shift_against_O_pm_per_MV_per_cm": 4.2}, "Zr": {"coordination": 6.7, "bond_A": 2.155, "bader_charge_e": 2.7, "mean_born_charge_e": 5.42, "shift_against_O_pm_per_MV_per_cm": 3.66}, "Ta": {"coordination": 4.8, "bond_A": 1.954, "bader_charge_e": 3.0, "mean_born_charge_e": 6.12, "shift_against_O_pm_per_MV_per_cm": 8.71}, "O": {"coordination": 3.2, "bond_A": 2.138, "bader_charge_e": -1.35, "mean_born_charge_e": -2.67}}, "anions'_mean_tetragonal_shift_along_a_b_c_A": [0.26, 0.09, 0.04], "effective_polar_frequency_per_cm": 190, "ions'_part_of_the_permittivity_33": {"linear": 66.3, "between fields of ±1 MV/cm": 104.2}}}, "monoclinic (P2₁/c)": {"mean_static_permittivity": {"r²SCAN+rVV10": 19.2, "r²SCAN": 19.6, "PBEsol": 20.1, "LDA": 19.0, "HSE06": 18.9}, "static_permittivity's_principal_values": {"r²SCAN+rVV10": [15.5, 20.2, 21.8], "r²SCAN": [16.0, 20.5, 22.3], "PBEsol": [16.3, 21.0, 23.0], "LDA": [15.4, 19.9, 21.8], "HSE06": [15.7, 19.5, 21.3]}, "mean_optical_permittivity": {"r²SCAN+rVV10": 4.77, "r²SCAN": 4.72, "PBEsol": 5.16, "LDA": 5.18, "HSE06": 4.41}, "Hill_bulk_and_shear_moduli_GPa": {"r²SCAN+rVV10": [169, 94]}, "gap_eV": {"r²SCAN+rVV10": 4.05, "r²SCAN": 4.03, "PBEsol": 3.51, "LDA": 3.52, "HSE06": 5.17}, "lattice_constants_A": {"r²SCAN+rVV10": [5.281, 5.122, 5.223], "r²SCAN": [5.326, 5.149, 5.216], "PBEsol": [5.294, 5.127, 5.207], "LDA": [5.235, 5.08, 5.175], "HSE06": [5.329, 5.154, 5.197]}, "what_explains_them_in_r²SCAN+rVV10": {"angles_deg": [90.0, 90.0, 99.1], "volume_per_cation_site_A3": 34.88, "density_g_per_cm3": 8.147, "by_element": {"Gd": {"coordination": 6.8, "bond_A": 2.277, "bader_charge_e": 2.19, "mean_born_charge_e": 4.01, "shift_against_O_pm_per_MV_per_cm": 0.48}, "Hf": {"coordination": 6.7, "bond_A": 2.128, "bader_charge_e": 2.72, "mean_born_charge_e": 5.19, "shift_against_O_pm_per_MV_per_cm": 0.55}, "Zr": {"coordination": 6.7, "bond_A": 2.142, "bader_charge_e": 2.68, "mean_born_charge_e": 5.28, "shift_against_O_pm_per_MV_per_cm": 0.56}, "Ta": {"coordination": 6.6, "bond_A": 2.045, "bader_charge_e": 3.04, "mean_born_charge_e": 6.27, "shift_against_O_pm_per_MV_per_cm": 0.62}, "O": {"coordination": 3.4, "bond_A": 2.134, "bader_charge_e": -1.35, "mean_born_charge_e": -2.61}}, "largest_shear_stress_that_the_held_shape_leaves_GPa": 0.7, "effective_polar_frequency_per_cm": 339, "ions'_part_of_the_permittivity_33": {"linear": 15.3, "between fields of ±1 MV/cm": 15.3}}}}, "changes": {"from": "Hf0.5Zr0.5O2, stress-free", "the polar phase's mean static permittivity": {"r²SCAN+rVV10": 0.8, "r²SCAN": 1.0, "PBEsol": 0.8, "LDA": 0.8, "HSE06": 0.9, "methods_agree_on_the_sign": "yes"}, "the polar phase's e33, in C/m²": {"r²SCAN+rVV10": -0.08, "r²SCAN": -0.09, "PBEsol": -0.05, "LDA": -0.06, "HSE06": -0.06, "methods_agree_on_the_sign": "yes"}, "the polar phase's d33 with its plane clamped, in pm/V": {"r²SCAN+rVV10": -0.46, "r²SCAN": -0.43, "PBEsol": -0.35, "LDA": -0.37, "HSE06": -0.31, "methods_agree_on_the_sign": "yes"}, "the tetragonal phase's mean static permittivity": {"r²SCAN+rVV10": -7.6, "r²SCAN": -22.9, "PBEsol": -5.7, "LDA": 0.3, "HSE06": -19.0, "methods_agree_on_the_sign": "too close to tell"}, "the monoclinic phase's mean static permittivity": {"r²SCAN+rVV10": 0.7, "r²SCAN": 0.8, "PBEsol": 0.7, "LDA": 0.5, "HSE06": 0.8, "methods_agree_on_the_sign": "yes"}}, "r²SCAN+rVV10_structure_of_the_polar_phase": {"cell_A": [[10.522, 0.0, 0.0], [0.0, 10.113, 0.0], [0.0, 0.0, 10.157]], "fractional_positions": {"Gd": "0.9888 0.9933 0.9994; 0.4882 0.4966 0.5003", "Hf": "0.9830 0.9910 0.4994; 0.0149 0.7588 0.2512; 0.9836 0.4913 0.4999; 0.0168 0.2585 0.7461; 0.7331 0.7614 0.5032; 0.7348 0.2562 0.4977; 0.5143 0.7591 0.7497; 0.5161 0.7604 0.2483; 0.4837 0.4922 0.9994; 0.5144 0.2588 0.7505; 0.2645 0.9900 0.2483; 0.2340 0.7556 0.9980; 0.2319 0.7599 0.4983; 0.2334 0.2587 0.0009", "Zr": "0.0147 0.7568 0.7474; 0.9864 0.4912 0.0003; 0.0181 0.2591 0.2512; 0.7650 0.9919 0.7510; 0.7654 0.9894 0.2514; 0.7359 0.7589 0.0027; 0.7657 0.4921 0.2488; 0.7322 0.2578 0.0020; 0.4832 0.9910 0.9994; 0.4852 0.9919 0.5028; 0.2644 0.9891 0.7502; 0.2652 0.4896 0.7502; 0.2662 0.4933 0.2499; 0.2353 0.2578 0.5003", "Ta": "0.7670 0.4898 0.7512; 0.5145 0.2583 0.2505", "O": "0.8626 0.8477 0.8686; 0.8814 0.8565 0.6227; 0.8675 0.8549 0.3767; 0.8754 0.8462 0.1305; 0.9297 0.5818 0.8116; 0.8117 0.5870 0.5780; 0.9317 0.5904 0.3216; 0.8148 0.5860 0.0670; 0.8589 0.3589 0.8702; 0.8840 0.3572 0.6254; 0.8646 0.3573 0.3764; 0.8843 0.3566 0.1239; 0.9265 0.0955 0.8055; 0.8138 0.0890 0.5625; 0.9322 0.0906 0.3199; 0.8060 0.0933 0.0754; 0.6157 0.8867 0.8754; 0.6324 0.9034 0.6255; 0.6167 0.8928 0.3759; 0.6309 0.8951 0.1251; 0.6863 0.6469 0.8149; 0.5700 0.6775 0.5755; 0.6795 0.6551 0.3275; 0.5681 0.6587 0.0700; 0.6179 0.3991 0.8718; 0.6464 0.3900 0.6318; 0.6165 0.3811 0.3652; 0.6293 0.3918 0.1249; 0.6755 0.1562 0.8273; 0.5644 0.1651 0.5691; 0.6762 0.1588 0.3170; 0.5581 0.1636 0.0785; 0.3667 0.8536 0.8752; 0.3830 0.8556 0.6259; 0.3660 0.8599 0.3741; 0.3852 0.8543 0.1237; 0.4350 0.5901 0.8188; 0.3068 0.5960 0.5757; 0.4287 0.5949 0.3050; 0.3156 0.5856 0.0626; 0.3688 0.3550 0.8777; 0.3773 0.3472 0.6294; 0.3687 0.3460 0.3658; 0.3885 0.3512 0.1264; 0.4321 0.0898 0.8180; 0.3155 0.0864 0.5653; 0.4369 0.0970 0.3123; 0.3126 0.0864 0.0670; 0.1236 0.8843 0.8676; 0.1312 0.8938 0.6216; 0.1143 0.8962 0.3737; 0.1410 0.8844 0.1298; 0.1770 0.6511 0.8243; 0.0611 0.6620 0.5654; 0.1813 0.6604 0.3211; 0.0629 0.6609 0.0694; 0.1143 0.3885 0.8751; 0.1305 0.3956 0.6242; 0.1172 0.3955 0.3765; 0.1366 0.4009 0.1241; 0.1798 0.1561 0.8236; 0.0664 0.1600 0.5692; 0.1842 0.1571 0.3203; 0.0709 0.1741 0.0766"}}, "notes_on_the_results": {"doubts": ["In r²SCAN and HSE06 the tetragonal cell has distorted with the cell's own period, and only 57 to 68% of the Hf and Zr that could have eight bonds keep them. That can halve its permittivity. The other methods are in a less distorted form.", "The tetragonal phase's ions don't respond linearly to fields of ±1 MV/cm in r²SCAN+rVV10, so its linear values may hold only for much smaller ones."]}, "run_times": ["one phase's search with PET-MAD, and its r²SCAN+rVV10 relaxations in our DFT code, 3 runs (96 atoms): 240 to 278 s each on 4 vCPUs (AMD EPYC).", "one phase's search with PET-MAD, and its r²SCAN+rVV10 relaxations in our DFT code, 3 runs (96 atoms): 192 to 389 s each on 8 vCPUs (AMD EPYC).", "r²SCAN+rVV10 relaxations and responses to fields and strains, for 3 phases, in our DFT code (96 atoms): 3,812 s on 16 vCPUs (AMD EPYC).", "the phases relaxed again in r²SCAN, in our DFT code, with steps from PET-MAD (96 atoms): 209 s on 8 vCPUs (AMD EPYC).", "r²SCAN relaxations and responses to fields and strains, for 3 phases, in our DFT code (96 atoms): 1,674 s on 16 vCPUs (AMD EPYC).", "the phases relaxed again in PBEsol, in our DFT code, with steps from PET-MAD (96 atoms): 105 s on 8 vCPUs (AMD EPYC).", "PBEsol relaxations and responses to fields and strains, for 3 phases, in our DFT code (96 atoms): 1,717 s on 16 vCPUs (AMD EPYC).", "the phases relaxed again in LDA, in our DFT code, with steps from PET-MAD (96 atoms): 142 s on 8 vCPUs (AMD EPYC).", "LDA relaxations and responses to fields and strains, for 3 phases, in our DFT code (96 atoms): 1,299 s on 16 vCPUs (AMD EPYC).", "HSE06 relaxations and responses to fields and strains, for 3 phases, in our DFT code (96 atoms): 524 s on one H200."]}